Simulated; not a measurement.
{"formula": "La3MnFeS7", "space_group": "P6_3", "property": "surface energy and band edges", "of": {"face": "(1 0 -1 0)", "termination": "S, with S at 0.57 Å and La at 0.94 Å beneath it as cut"}, "method": {"name": "r²SCAN on a slab, with HSE06 for the band edges that are marked so", "program": "dft", "known_error": "Magnets with a gap are untested, and on ten faces of other crystals ionisation energies were on average 0.8 eV too low in r²SCAN and 0.4 eV off in HSE06, and up to 1.7 and 1.1 too low."}, "notes": ["The slab was started in the crystal's magnetic order, and no other was tried at the face.", "The band edges are the crystal's own, and leave out the face's states in the gap.", "The moments are sizes, for each element's outermost atoms, however deep those lie. Each is within a sphere whose radius is about 0.4 of its atom's shortest bond, so a change in that bond at the face changes the value by that alone.", "The cut breaks 13.0 La–S (2.87 to 3.03 Å) bonds per nm², for the two new faces together.", "The slab's atoms weren't shaken in DFT, so any distortion that orders the orbitals at the face may have been missed. In our tests with a U on six faces whose ions have a choice of orbitals, shaking lowered two surface energies, by 12 and 23%.", "The slab is bare and stoichiometric. A learned potential (PET-OMat) chose its cut and starting positions, from which r²SCAN relaxed it, with its middle held. A reconstruction may have been missed.", "The remaining notes are on the crystal's structure and ground state.", "r²SCAN can choose the wrong magnetic order, or give one to a crystal that really has none."], "caution": "The crystal's structure or ground state is in some doubt; see the notes after the results.", "structure": {"cell": {"a": 10.28, "c": 6}, "sites": [["La", "6c", 0.1396, 0.3755, 0], ["Mn", "2a", 0, 0, 0.2261], ["Fe", "2b", "1/3", "2/3", 0.5844], ["S", "2b", "1/3", "2/3", 0.2129], ["S", "6c", 0.0871, 0.2335, 0.4689], ["S", "6c", 0.1012, 0.5828, 0.7249]], "relaxed_in": "r²SCAN", "starting_structure": "a calculated one from the Materials Project", "slab": {"atoms": 72, "thickness_A": 26.7, "surface_cell": {"a": 6.0, "b": 10.28, "gamma": 90.0}}}, "values": {"surface_energy_J_per_m2": 0.79, "ionisation_energy_eV": 5.62, "electron_affinity_eV": 4.42, "ionisation_energy_hse06_eV": 6.24, "electron_affinity_hse06_eV": 3.91, "gap_at_face_eV": 0.91, "filled_surface_states_above_valence_top_eV": 0.28, "tensile_surface_stress_averaged_over_directions_N_per_m": 1.1, "outer_atoms_move_out_from_slab_middle_A": {"S": -0.17}, "moment_within_spheres_of_topmost_atoms_μB": {"Fe": 3.58, "Mn": 4.19}, "their_moment_within_spheres_in_the_crystal_μB": {"Fe": 3.53, "Mn": 4.23}}, "ground_state": {"method": "r²SCAN", "program": "dft", "energy_above_hull_meV_per_atom": 0, "magnetic_order": "antiferromagnetic"}, "notes_on_the_results": {"notes": ["Another cut of this face gives 0.77 J/m².", "The remaining notes are on the crystal's structure and ground state.", "Without a U, the gap in r²SCAN of a compound with moments on an open d shell can be several times too narrow."]}, "run_times": {"this_property": ["The learned potential PET-OMat, first guess at the structure, which DFT may not use (24 atoms): 11 s on 4 vCPUs (AMD EPYC).", "The learned potential PET-OMat, screening and relaxations of candidate slabs, 6 runs: from 67 s (at most 96 atoms, 1 face) to 5.6 min (at most 96 atoms, 12 faces) on 16 vCPUs, summing to 15 min.", "r²SCAN single point, 13 runs (spin-polarised): from 29 s (48 atoms, 4 k-points, cell with vacuum) to 10 min (120 atoms, 4 k-points, cell with vacuum) on 16 vCPUs, summing to 43 min.", "r²SCAN single point, 3 runs (24 atoms, spin-polarised): from 37 s (16 k-points) to 89 s (24 k-points) on 4 vCPUs (AMD EPYC), summing to 3.5 min.", "r²SCAN single point, 2 runs (120 atoms, 30 k-points, spin-polarised, cell with vacuum): 21 to 31 min each on 32 vCPUs.", "r²SCAN relaxation in a fixed cell, 4 runs (spin-polarised, cell with vacuum): from 75 s (48 atoms, 6 k-points, 6 steps) to 4.7 min (72 atoms, 12 k-points, 6 steps) on 16 vCPUs (AMD EPYC), summing to 10 min.", "r²SCAN single point with band energies, 2 runs (72 atoms, bands at 17 k-points, spin-polarised, cell with vacuum): 4.0 min (8 k-points) and 5.0 min (15 k-points) on 16 vCPUs (AMD EPYC).", "r²SCAN single point with band energies (24 atoms, 16 k-points, bands at 1 k-point, spin-polarised): 43 s on 4 vCPUs (AMD EPYC).", "HSE06 single point with band energies (24 atoms, 16 k-points, bands at 4 k-points, spin-polarised): 2.5 min on 16 vCPUs (AMD EPYC).", "HSE06 single point, 3 runs (48 atoms, spin-polarised, cell with vacuum): from 2.4 min (4 k-points) to 4.9 min (6 k-points) on 16 vCPUs (AMD EPYC), summing to 12 min.", "r²SCAN relaxation in a fixed cell, 2 runs (spin-polarised, cell with vacuum): 1.9 min (48 atoms, 3 k-points, 8 steps) and 3.6 min (72 atoms, 8 k-points, 5 steps) on 16 vCPUs (AMD EPYC).", "r²SCAN single point, 8 runs (spin-polarised): from 23 s (24 atoms, 28 k-points) to 5.1 min (120 atoms, 4 k-points, cell with vacuum) on 16 vCPUs (AMD EPYC), summing to 19 min.", "r²SCAN single point, 2 runs (120 atoms, 25 k-points, spin-polarised, cell with vacuum): 20 to 31 min each on 32 vCPUs (Intel Xeon).", "r²SCAN single point with band energies (72 atoms, 10 k-points, bands at 17 k-points, spin-polarised, cell with vacuum): 5.7 min on 16 vCPUs (AMD EPYC).", "Together these used 88 vCPU-hours.", "These runs were for 8 cuts of its faces together."]}}